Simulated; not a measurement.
{"film": "amorphous sp²-bonded BN", "guest": "Nb", "charge": "+1", "method": "Plane-wave PAW DFT in our DFT code, at Γ, in fixed periodic cells with one added atom of the guest. Many starts were proposed by a learned potential, and r²SCAN found every structure here, with a cutoff of 330 eV, coarse grids and a held total spin. Energies are single points at those structures, with a free spin and the program's search for lower electronic states, in r²SCAN, r²SCAN+rVV10 and PBEsol at 570 eV, and in HSE06 and DD-PBE0 at 510 eV. (The cutoffs are smooth, and the program's warnings quote their upper ends, 10% higher.) Another method may prefer another site, spin or path than r²SCAN's. DD-PBE0 is PBE0 with 1/ε∞ of exact exchange, here 0.27. A full shell with a wide gap was tested for a magnetic state only in r²SCAN. There is no spin–orbit coupling, and no thermal or zero-point term. A cell's highest filled and lowest empty Kohn–Sham levels are given where they lie at the guest, shifted for its images, which can put them outside the gap.", "cells": "The film is modelled by 5 periodic cells, with no surface, which were chosen from 12 for a low energy and a wide gap. Each was built from chosen groups, with no dangling bond, by Wooten, Winer and Weaire's bond switching on our own rough springs, at a chosen 2.1 g/cm³, so its chemistry is assumed, and a deposited film has more defects. The learned potential PET-MAD-S 1.6 then relaxed each, with or without a brief anneal, and kept whichever of 20 or more local disturbances lowered it, and r²SCAN+rVV10 relaxed it to zero stress. This record uses 3 of them.", "check_against_measurements": "This film and charge haven't been checked. In the method's main check, which it missed, singly charged ions' barriers in SiO₂ and As₂Se₃ were about a quarter too low. Six looser comparisons were from 56% too low to 31% too high, and four disputed or doubtful measurements were missed by factors of 2 to 9.", "known_errors": "Cells' barriers scatter by a median 21% of their mean. A missed chain leaves a barrier too high, and a missed site too low. Searched twice as hard from another seed, 11 barriers under 2.8 eV moved by a mean of 7% (37% at worst). Higher ones are usually too high: 11 moved by a mean of 12% (39% at worst), mostly downwards. The RPA, at r²SCAN's structures, differed from 113 full shells' barriers by a mean of 4%, and VASP's r²SCAN from 14 barriers by 1%. In cells four times as large, 9 barriers at charge +1 moved by a mean of 1.4%, and 3 other saddles weren't found again. Real films have rarer and deeper traps, and other defects, than a few small cells do.", "film_alone": {"atoms_in_a_cell": {"B": 66, "N": 66}, "density_g_per_cm3": 2.14, "r²SCAN_permittivity_at_Γ_as_a_median_of_three_cells": {"static": 5.74, "optical": 3.69}, "gap_at_Γ_eV": {"r²SCAN": 2.53, "r²SCAN+rVV10": 2.5, "PBEsol": 1.99, "HSE06": 3.39, "DD-PBE0": 4.33}, "flaws_summed_over_these_cells": {"B with 4 bonds": 2}}, "definitions": "A cell's barrier is the highest top on the lowest chain of hops found that takes the guest from its lowest site to a site at least 10 Å away, and counts from the lowest site. The search, in r²SCAN, pulled the guest from the low sites in many directions, ran elastic bands between some of them, converged the saddles that mattered, and relaxed to both sides of each. The other methods were run only at the first site and r²SCAN's one or two highest tops, so they can miss their own highest. It's that atom's own barrier, with no field and no other defect. The charge is the whole cell's, and the barrier has no correction for its images. The film's strain energy is that of its atoms as they stand, with the guest taken away, over the untouched film. Its lasting change compares the last site with the first, each emptied and relaxed. Two of the film's atoms count as bonded up to 0.33 Å over their covalent radii's sum, unless both are Si, Ge, B or P and they share two or more N, O or C neighbours. A bond is listed as broken or made only if their distance also changes by over 0.5 Å, and a metal's contacts with metals, Si or Ge aren't listed.", "this_charge's_mean_energy_over_the_stablest_at_mid-gap_eV": {"r²SCAN": 0.0, "HSE06": 0.0}, "methods_spread_percent_of_r²SCAN's": 3, "methods_agree_on_the_cells'_order": false, "rates": {"about": "log₁₀ of the rate a second of such a move, from each method's mean barrier, with an assumed prefactor of 10¹³ a second, no field, and the film and the charge unchanged. An error of 0.2 eV is 1.5 powers of ten at 400 °C.", "100 °C": {"r²SCAN": -33.2, "r²SCAN+rVV10": -33.7, "PBEsol": -34.1, "HSE06": -32.8, "DD-PBE0": -32.9, "r²SCAN's_slowest_and_fastest_cells": [-41.0, -24.4]}, "400 °C": {"r²SCAN": -12.6, "r²SCAN+rVV10": -12.9, "PBEsol": -13.1, "HSE06": -12.4, "DD-PBE0": -12.5, "r²SCAN's_slowest_and_fastest_cells": [-16.9, -7.7]}}, "by_cell": {"cell 1": {"search": "6 paths that a learned potential proposed, 410 pulls (69 of them drawing together atoms of the film that had lost a bond) and 22 bands met 218 sites and 41 converged saddles, in 30,405 force calls, of which the last 7,828 gained little or nothing.", "r²SCAN": {"lowest_site": {"film's_bonds_changed": {"broken": {"B–N": 4}, "made": {"B–N": 5, "B–B": 1}}, "neighbours_Å": "N 2.16, N 2.24, N 2.25, N 2.27, N 2.28, N 2.29", "guest's_Bader_charge_e": 1.89, "cell's_moment_μB": 2.0, "guest's_Hirshfeld_moment_μB": 1.54, "highest_filled_level": {"over_the_film's_valence_edge_eV": 1.25, "share_on_the_guest": 0.59}, "film's_strain_energy_eV": 4.79, "atoms_within_3.6_Å_of_the_guest_xyz": "N 1.43 0.87 -1.36; N -0.49 -1.34 -1.72; N -1.02 -0.26 1.99; N -0.39 2.22 -0.27; N -0.10 -2.22 0.51; N -2.23 0.49 -0.19; B 0.69 2.07 -1.38; B -1.28 -1.75 1.43; B -2.33 -0.44 1.10; B -1.86 1.93 -0.17; B -0.79 -2.49 -0.73; B 0.77 -1.94 -2.24; B 2.51 0.02 -1.81; B -1.28 -0.73 -2.79; N 2.09 -1.48 -1.85; B -3.21 0.06 -1.25; B -0.78 -0.44 3.40; B 0.60 -3.36 1.08"}, "highest_top": {"distance_from_the_lowest_site_Å": 7.0, "film's_bonds_changed_since_then": {"broken": {"B–N": 3}, "made": {"B–N": 3}}, "neighbours_Å": "N 2.10, N 2.16, N 2.25, N 2.27, B 2.34, N 2.35", "guest's_Bader_charge_e": 1.53, "cell's_moment_μB": 2.0, "guest's_Hirshfeld_moment_μB": 1.94, "highest_filled_level": {"over_the_film's_valence_edge_eV": 0.97, "share_on_the_guest": 0.59}, "film's_strain_energy_eV": 2.97, "atoms_within_3.6_Å_of_the_guest_xyz": "N 0.12 1.51 1.46; N -1.95 0.92 0.08; N -1.67 -1.48 -0.25; N 2.14 -0.69 -0.34; B 1.45 -0.96 -1.56; N 1.51 1.64 -0.72; B -2.44 -0.25 -0.54; B -1.39 1.58 1.42; B 0.71 2.43 0.29; B 2.50 0.69 -0.22; N 1.23 0.10 -2.55; B 1.34 1.52 -2.18; B -1.81 -2.09 1.16; N 1.10 -2.33 -1.68; B 2.52 -1.69 0.64; B 1.07 1.43 2.56; N -1.46 -1.41 2.41; B -1.76 -2.52 -1.33; B -2.58 2.17 -0.18; N -2.19 1.07 2.58"}, "hops": [{"top_eV": 2.67, "neighbours_at_the_top_Å": "N 2.18, N 2.23, N 2.24, N 2.25, N 2.25, N 2.28", "next_site_eV": 0.95, "neighbours_there_Å": "N 2.07, N 2.24, N 2.24, N 2.25, N 2.36, B 2.37, N 2.39", "guest_moves_Å": 0.2, "film's_largest_move_Å": 1.6, "lesser_sites_passed": 1}, {"top_eV": 2.33, "top_is": "the highest point of a pull or a band, as no saddle converged", "neighbours_at_the_top_Å": "N 2.14, N 2.26, B 2.60, B 2.86, N 2.92, N 2.93", "next_site_eV": 1.34, "neighbours_there_Å": "N 2.14, B 2.14, N 2.19, N 2.28, N 2.36", "guest_moves_Å": 2.7, "film's_largest_move_Å": 1.2, "lesser_sites_passed": 2}, {"top_eV": 3.21, "top_is": "the highest point of a pull or a band, as no saddle converged", "neighbours_at_the_top_Å": "N 2.12, B 2.15, N 2.18, N 2.19, B 2.29, N 2.29", "next_site_eV": 1.83, "neighbours_there_Å": "N 2.23, N 2.24, N 2.25, B 2.29, B 2.38, N 2.47, N 2.58", "guest_moves_Å": 4.2, "film's_largest_move_Å": 1.1, "lesser_sites_passed": 3}, {"neighbours_at_the_top_Å": "N 2.10, N 2.16, N 2.25, N 2.27, B 2.34, N 2.35", "next_site_eV": 2.4, "neighbours_there_Å": "N 2.15, N 2.19, B 2.22, N 2.25, N 2.29, N 2.32, B 2.32, N 2.39", "guest_moves_Å": 2.4, "film's_largest_move_Å": 0.4, "lesser_sites_passed": 2}, {"top_eV": 3.36, "neighbours_at_the_top_Å": "N 2.18, N 2.19, N 2.25, B 2.28, B 2.29", "next_site_eV": 2.45, "neighbours_there_Å": "B 2.11, N 2.23, N 2.29, B 2.32, N 2.34, N 2.37, B 2.38, N 2.40, B 2.42", "guest_moves_Å": 2.1, "film's_largest_move_Å": 0.5}, {"top_eV": 3.39, "neighbours_at_the_top_Å": "N 2.24, B 2.25, N 2.39, N 2.57, B 2.70", "next_site_eV": 2.68, "neighbours_there_Å": "N 2.14, B 2.20, N 2.33, N 2.37, N 2.37, B 2.45, N 2.86", "guest_moves_Å": 2.9, "film's_largest_move_Å": 0.5, "lesser_sites_passed": 3}], "film's_bonds_changed_at_the_end": {"broken": {"B–N": 3, "B–B": 1}, "made": {"B–N": 3}}, "lasting_change_in_the_film_eV": -1.8}}, "cell 2": {"search": "9 paths that a learned potential proposed, 719 pulls (235 of them drawing together atoms of the film that had lost a bond) and 18 bands met 334 sites and 69 converged saddles, in 46,530 force calls, of which the last 15,449 gained little or nothing.", "r²SCAN": {"first_site": {"film's_bonds_changed": {"broken": {"B–N": 7}, "made": {"B–N": 5}}, "neighbours_Å": "N 2.00, N 2.01, N 2.04, B 2.32, N 2.41", "guest's_Bader_charge_e": 1.98, "cell's_moment_μB": 0, "highest_filled_level": {"over_the_film's_valence_edge_eV": 0.72, "share_on_the_guest": 0.4}, "lowest_empty_level": {"over_the_film's_valence_edge_eV": 1.72, "share_on_the_guest": 0.45}, "film's_strain_energy_eV": 2.69}, "highest_top": {"distance_from_the_lowest_site_Å": 3.2, "film's_bonds_changed_since_then": {"broken": {"B–B": 1, "B–N": 1}, "made": {"B–N": 3}}, "neighbours_Å": "N 1.98, B 2.18, N 2.19, N 2.21, N 2.29, B 2.39", "guest's_Bader_charge_e": 1.66, "cell's_moment_μB": 0.0, "guest's_Hirshfeld_moment_μB": 0.03, "highest_filled_level": {"over_the_film's_valence_edge_eV": 0.44, "share_on_the_guest": 0.5}, "lowest_empty_level": {"over_the_film's_valence_edge_eV": 1.49, "share_on_the_guest": 0.25}, "film's_strain_energy_eV": 2.64, "atoms_within_3.6_Å_of_the_guest_xyz": "N -0.37 0.25 1.93; B -0.80 -0.28 -2.00; N -0.81 -1.61 -1.25; N 0.50 0.27 -2.13; B -1.57 -0.39 1.58; N 1.35 1.60 0.94; B 1.01 0.68 2.04; B 1.71 -0.28 -1.65; B 0.34 2.46 0.37; B -1.50 -2.08 0.12; N -1.81 0.86 -1.78; N 1.76 -1.76 -1.32; B 0.46 -2.40 -1.45; N 2.71 0.50 -0.98; B 2.68 1.64 0.08; B -3.06 0.65 -1.21; N -0.93 3.15 0.82; N -0.72 -3.26 0.72; N 0.61 3.35 -0.80; N 1.84 -0.06 2.99"}, "hops": [{"neighbours_at_the_top_Å": "N 1.98, N 2.10, N 2.26, N 2.27, N 2.32, N 2.34, B 2.36", "next_site_eV": 1.1, "neighbours_there_Å": "N 1.91, N 2.02, N 2.11, N 2.21, B 2.25", "guest_moves_Å": 3.0, "film's_largest_move_Å": 1.4, "lesser_sites_passed": 3}, {"top_eV": 4.0, "neighbours_at_the_top_Å": "N 1.98, B 2.18, N 2.19, N 2.21, N 2.29, B 2.39", "next_site_eV": 0.74, "neighbours_there_Å": "N 1.87, N 2.04, N 2.07, B 2.25, N 2.28, N 2.75, B 2.81", "guest_moves_Å": 1.2, "film's_largest_move_Å": 2.2, "lesser_sites_passed": 3}, {"top_eV": 2.78, "neighbours_at_the_top_Å": "N 1.95, N 2.01, B 2.14, N 2.27, B 2.31, N 2.32", "next_site_eV": 0.73, "neighbours_there_Å": "N 1.95, N 1.98, B 2.15, B 2.25, N 2.26, N 2.37", "guest_moves_Å": 0.9, "film's_largest_move_Å": 1.3, "lesser_sites_passed": 2}, {"top_eV": 3.95, "neighbours_at_the_top_Å": "N 1.95, N 2.02, N 2.16, B 2.28, B 2.41, B 2.45, N 2.65", "next_site_eV": 2.36, "neighbours_there_Å": "N 1.98, N 2.05, B 2.05, N 2.23, N 2.28, B 2.38, B 2.46", "guest_moves_Å": 1.8, "film's_largest_move_Å": 2.3, "lesser_sites_passed": 5}, {"top_eV": 3.27, "neighbours_at_the_top_Å": "B 2.30, N 2.33, N 2.38, N 2.45, N 2.82", "next_site_eV": 1.32, "neighbours_there_Å": "N 2.14, B 2.23, N 2.25, N 2.26, N 2.27, B 2.45, B 2.47, N 2.56", "guest_moves_Å": 6.5, "film's_largest_move_Å": 1.5, "lesser_sites_passed": 10}, {"top_eV": 2.87, "neighbours_at_the_top_Å": "N 2.10, B 2.17, N 2.29, N 2.30, N 2.39, N 2.60, N 2.61, B 2.69", "next_site_eV": 2.29, "neighbours_there_Å": "N 2.10, B 2.16, B 2.18, N 2.20, N 2.27, N 2.37, N 2.43", "guest_moves_Å": 1.1, "film's_largest_move_Å": 0.9}], "film's_bonds_changed_at_the_end": {"broken": {"B–B": 1, "B–N": 3}, "made": {"B–N": 6}}, "lasting_change_in_the_film_eV": -4.12}}, "cell 3": {"search": "5 paths that a learned potential proposed, 523 pulls (43 of them drawing together atoms of the film that had lost a bond) and 18 bands met 171 sites and 44 converged saddles, in 26,987 force calls, of which the last 7,758 gained little or nothing.", "r²SCAN": {"lowest_site": {"film's_bonds_changed": {"broken": {"B–N": 10}, "made": {"B–N": 12, "B–B": 1}}, "neighbours_Å": "N 2.13, N 2.17, N 2.19, N 2.20, B 2.20, N 2.21, B 2.22, N 2.42", "guest's_Bader_charge_e": 1.74, "cell's_moment_μB": 0, "highest_filled_level": {"over_the_film's_valence_edge_eV": 0.19, "share_on_the_guest": 0.39}, "lowest_empty_level": {"over_the_film's_valence_edge_eV": 1.14, "share_on_the_guest": 0.35}, "film's_strain_energy_eV": -1.11, "atoms_within_3.6_Å_of_the_guest_xyz": "N -0.71 -2.00 0.02; N 1.40 -1.15 -1.19; N -0.44 -0.79 1.99; N -0.35 1.52 1.55; B 1.00 -1.01 1.68; N 1.83 0.40 1.17; B 0.88 -2.04 0.01; B -1.27 1.97 0.57; N -0.72 2.15 -0.84; B 0.31 -1.08 -2.17; B 1.19 1.59 1.62; B -1.21 -1.85 1.39; B -0.80 0.51 2.73; B -1.36 -2.32 -1.24; B -1.69 1.65 -1.88; B 2.72 -0.57 -1.56; B 0.48 2.96 -1.31; N 0.34 -0.16 -3.29; N -0.40 -2.37 -2.35; B 3.29 -0.04 0.85; N -2.74 2.05 0.70; N -3.01 1.18 -1.57; N 1.78 -1.80 2.55"}, "highest_top": {"distance_from_the_lowest_site_Å": 8.9, "film's_bonds_changed_since_then": {"broken": {"B–B": 1}, "made": {"B–N": 1}}, "neighbours_Å": "B 2.07, N 2.19, N 2.38, N 2.56", "guest's_Bader_charge_e": 1.25, "cell's_moment_μB": 2.0, "guest's_Hirshfeld_moment_μB": 1.53, "highest_filled_level": {"over_the_film's_valence_edge_eV": -0.21, "share_on_the_guest": 0.62}, "lowest_empty_level": {"over_the_film's_valence_edge_eV": 0.81, "share_on_the_guest": 0.59}, "film's_strain_energy_eV": -2.71, "atoms_within_3.6_Å_of_the_guest_xyz": "B -1.18 1.51 0.79; N -0.59 2.05 -0.52; N 1.23 1.54 1.34; N 0.46 0.76 -2.39; N -2.47 1.00 0.07; B 0.42 2.15 -1.61; B 1.60 0.36 2.23; B 1.87 0.77 -2.15; N 2.05 1.92 -1.09; B -2.02 2.16 -0.67; B 2.33 1.91 0.42; N -1.02 2.22 2.02; B -0.38 -0.80 3.24; N -1.57 -0.01 2.98; B 0.35 2.62 2.16; B -2.62 -0.60 2.21; N -2.41 -1.93 1.74; N 0.81 -0.01 3.48"}, "hops": [{"top_eV": 1.56, "top_is": "the highest point of a pull or a band, as no saddle converged", "neighbours_at_the_top_Å": "N 2.19, N 2.24, B 2.25, N 2.35, N 2.38, B 2.42, N 2.46, B 2.53", "next_site_eV": 1.18, "neighbours_there_Å": "N 2.20, B 2.28, N 2.28, N 2.33, N 2.39, B 2.41, N 2.42, B 2.50, N 2.53", "guest_moves_Å": 0.8, "film's_largest_move_Å": 0.4}, {"top_eV": 2.18, "neighbours_at_the_top_Å": "B 2.14, N 2.22, N 2.23, N 2.29, B 2.30, N 2.79", "next_site_eV": 1.51, "neighbours_there_Å": "N 2.14, B 2.25, B 2.26, B 2.29, N 2.33, N 2.46, N 2.50, N 2.86", "guest_moves_Å": 1.3, "film's_largest_move_Å": 0.2}, {"top_eV": 2.41, "top_is": "the highest point of a pull or a band, as no saddle converged", "neighbours_at_the_top_Å": "B 2.19, N 2.21, N 2.30, N 2.36, B 2.39, N 2.59", "next_site_eV": 0.91, "neighbours_there_Å": "N 2.08, B 2.08, N 2.50, N 2.54, N 2.79", "guest_moves_Å": 2.3, "film's_largest_move_Å": 1.1, "lesser_sites_passed": 1}, {"top_eV": 2.31, "neighbours_at_the_top_Å": "N 2.19, B 2.21, N 2.30", "next_site_eV": 0.92, "neighbours_there_Å": "B 2.13, B 2.19, N 2.22, N 2.31, N 2.36, N 2.36, N 2.40", "guest_moves_Å": 4.1, "film's_largest_move_Å": 1.1, "lesser_sites_passed": 2}, {"neighbours_at_the_top_Å": "B 2.07, N 2.19, N 2.38, N 2.56", "next_site_eV": 1.24, "neighbours_there_Å": "N 2.11, B 2.12, N 2.22, N 2.29, N 2.30", "guest_moves_Å": 3.5, "film's_largest_move_Å": 0.9, "lesser_sites_passed": 3}, {"top_eV": 2.0, "top_is": "a site with next to no barrier beside it", "neighbours_at_the_top_Å": "N 2.16, B 2.24, B 2.33, N 2.36, N 2.45", "next_site_eV": 2.0, "neighbours_there_Å": "N 2.16, B 2.24, B 2.33, N 2.36, N 2.45", "guest_moves_Å": 1.0, "film's_largest_move_Å": 0.7}], "film's_bonds_changed_at_the_end": {"broken": {"B–B": 1, "B–N": 1}, "made": {"B–N": 2}}, "lasting_change_in_the_film_eV": 0.0}}}, "doubts": ["Some of these results are doubtful; see the notes after them."], "notes_on_the_results": {"doubts": ["At the highest top in cell 3, the state in r²SCAN, r²SCAN+rVV10, PBEsol, HSE06 and DD-PBE0 has a moment of about 2 μB, but the structure was found with 0.", "In cell 3 the single points put the barrier far from the search's own, so an electronic state probably differs."]}, "run_times": ["further relaxations at one charge, in r²SCAN at the searches' cutoff, in our DFT code, 3 runs (133 atoms): 80 to 202 s each on one H100.", "a stretch of the search for hops, in r²SCAN at the searches' cutoff, in our DFT code, 8 runs (133 atoms): 316 to 2,655 s each on one H100.", "searches for saddles and their ends with a learned potential, and not DFT, 6 runs (133 atoms): 323 to 752 s each on one shared H100.", "saddles from proposed paths, in r²SCAN at the searches' cutoff, in our DFT code, 3 runs (133 atoms): 296 to 536 s each on one H100.", "bands that could complete a lower chain, in r²SCAN at the searches' cutoff, in our DFT code, 2 runs (133 atoms): 111 to 133 s each on one H100.", "a stretch of the search for hops, in r²SCAN at the searches' cutoff, in our DFT code (133 atoms): 7,494 s on 16 vCPUs (AMD EPYC 9755).", "single points in r²SCAN, with the search for lower states, in our DFT code, 12 runs (132 to 133 atoms): 131 to 1,455 s each on 8 vCPUs (AMD EPYC 9755).", "single points in r²SCAN, then r²SCAN+rVV10, then PBEsol, with the search for lower states, in our DFT code, 8 runs (133 atoms): 195 to 587 s each on 8 vCPUs (AMD EPYC 9755).", "single points in HSE06, then DD-PBE0, with the search for lower states, in our DFT code, 8 runs (133 atoms): 27 to 73 s each on one H100.", "relaxations of the film with the guest taken out, in r²SCAN at the searches' cutoff, in our DFT code, 3 runs (132 atoms): 203 to 510 s each on 4 vCPUs (AMD EPYC, AMD EPYC 9755)."]}